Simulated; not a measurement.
{"formula": "La2ScRh4As3", "space_group": "P-4m2", "property": "optical response and colour of a metal", "method": {"name": "r²SCAN", "program": "dft", "known_error": "In our tests on 21 metals, its reflectance near 633 nm missed the measured one by 4 percentage points in the median, but by 19 to 28 in copper, TiN and AuAl₂, and in an earlier test by 38 in VN."}, "notes": ["The spectrum is that of independent particles, without local fields or spin–orbit coupling. The free electrons' damping isn't calculated, but taken as 0.1 eV. The transitions between bands are smeared by 0.1 eV, and their lifetimes, which would smooth peaks and dips, are left out.", "A reflectance is a flat surface's at normal incidence, and the colour is that of its mirror reflection in daylight. They and ε are means over polarisations. The film is free-standing and has that mean ε, and the sunlight is AM1.5G. The sphere is far smaller than the wavelength, and a value for a range is a mean over photon energy. The dip is the lowest clear local minimum from 390 to 750 nm, and its place is only rough.", "r²SCAN misplaces the f levels of La, so the transitions from or to them are unreliable.", "The lowest plasmon is taken as the first energy at which ε₁ rises through zero with an ε₂ under 2, or under 5 if that zero is sharp. The strongest peak of energy loss can lie far higher. Over 8 eV ε₁ often grazes zero, so the plasmon can be many eV wide, and another zero could have counted. Its energy hasn't been tested against measurement."], "values": {"unscreened_plasma_energy_of_free_electrons_eV": 2.12, "least_unscreened_plasma_energy_over_polarisations_eV": 1.79, "polarisation_of_plasmon_and_onset": "across c", "lowest_plasmon_eV": 14.96, "interband_onset_eV": null, "reflectance_percent": {"450 nm": 51, "550 nm": 44, "633 nm": 45, "650 nm": 46}, "permittivity_at_633_nm": {"ε1": 7.4, "ε2": 16}, "dip_in_reflectance": {"wavelength_nm": 530, "reflectance_percent": 43}, "interband_ε2": {"0.5 eV": 35, "0.75 eV": 28, "1 eV": 29, "1.25 eV": 20, "1.5 eV": 16, "2 eV": 15, "3 eV": 15, "5 eV": 10}, "colour_CIELAB": {"L*": 73, "a*": 3, "b*": -6, "C*": 6}, "sunlight_absorbed_by_an_opaque_piece_percent": 52, "daylight_through_a_10_nm_film_percent": 28, "width_of_hyperbolic_range_eV": 0.0, "absorption_of_a_small_sphere_in_water_um2_per_um3": {"400 to 700 nm": 11, "700 to 1350 nm": 5.4}, "mean_interband_ε2_from_800_to_2500_nm": 25}, "structure": {"cell": {"a": 4.128, "c": 11.116}, "sites": [["La", "2g", 0, 0.5, 0.2636], ["Sc", "1a", 0, 0, 0], ["Rh", "1c", 0.5, 0.5, 0.5], ["Rh", "1d", 0, 0, 0.5], ["Rh", "2g", 0, 0.5, 0.8521], ["As", "1b", 0.5, 0.5, 0], ["As", "2g", 0, 0.5, 0.6295]], "relaxed_in": "r²SCAN", "starting_structure": "a calculated one from the Alexandria database"}, "ground_state": {"method": "r²SCAN", "program": "dft", "energy_above_hull_meV_per_atom": 76, "magnetic_order": "none"}, "notes_on_the_results": {"notes": ["The free electrons' plasma energy is 2.12 eV (2.3 across c and 1.8 along c). The plasmon is given for light polarised across c, where the crystal conducts best. That polarisation's ε₁ first rises through zero at 0.43 eV, but with an ε₂ of 46 that is too damped to count as a plasmon. The lowest zero that is sharp, or has little loss, is the plasmon at 14.96 eV.", "Up to 8 eV, the mean ε₂ of the transitions between bands has a local peak of 21 at 2.7 eV. For light polarised across c, the ε₂ of the transitions between bands is already over 1 at 0.3 eV, the lowest energy that is looked at, so no onset is given. A clear window, in which it stays under 1 just above the plasmon, is looked for only where the plasmon lies under 5 eV.", "At 633 nm, by axis, ε is 10 + 13i across c and 2.1 + 23i along c. Depending on the polarisation, it reflects 41% across c and 54% along c, a contrast of 13 points.", "The absorption of a small sphere of it in water has no strong, clear peak between 0.5 and 5 eV, but rises to 48 μm² per μm³ by 5 eV. The sphere's plasmon needs ε₁ near −3.5 and a small ε₂.", "From 2.88 eV to 3.25 eV, ε₁ is negative for one polarisation and positive for another, and that is the widest of several such stretches. But to count as hyperbolic it has to be larger in size than ε₂ in both, and no such range is 0.05 eV wide. Within that stretch it comes nearest at 3.12 eV, where ε is 4.4 + 13i across c and −3.1 + 14i along c."]}, "run_times": {"this_property": ["r²SCAN single point with independent-particle optics (10 atoms, 324 k-points, 162-point k-mesh for the optics, 179 bands, k·p interpolation between the k-points): 2.0 min on 4 vCPUs (AMD EPYC)."]}}